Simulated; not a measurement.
{"material": "amorphous HfSiO₄", "defect": "Re in place of Hf", "method": "These results are calculated by density functional theory, in the hybrid HSE06 unless a key names another functional. The film is modelled by 6 periodic cells, with no surface, which were chosen from 8 for a low energy, a wide gap and few dangling bonds. First the learned potential PET-MAD-S 1.6 quenched them from the melt at about 70 K/ps, with springs to keep hot anions from pairing. r²SCAN then aged each by keeping whichever of over 100 local disturbances lowered it, and r²SCAN+rVV10 relaxed it to zero stress. Plain r²SCAN then relaxed its atoms once more. Each site is a random Hf atom of a cell. The film only relaxes about the defect, and isn't melted or annealed with it, so an impurity that was there during growth may be bonded otherwise. Our plane-wave PAW DFT code relaxed each charge at fixed volume and spin, first in r²SCAN (500 eV) from distorted starts and from the neighbouring charges' structures, and then in HSE06 (450 eV) from the best of those, at Γ. Spin–orbit coupling and zero-point motion are left out. Charged cells have Kumagai and Oba's correction, and vertical levels that of Gake et al., both in our own code, with the film's dielectric constants from perturbation theory in r²SCAN, at Γ in one to three of its cells.", "known_error": "In our tests, mostly on vacancies, H and main-group guests in oxides and nitrides, a site's thermodynamic level in HSE06 moved by 0.05 eV in VASP at the same structures (root mean square), by 0.2 in a cell four times as large, and by 0.2 with 60% more starts, which moved a mean of six sites by 0.1. Most hardly moved, and a few by 1 eV or more. Those starts moved HSE06's vertical levels by 0.4 eV, and formation energies in both HSE06 and r²SCAN by 0.2, apart from two sites in Si₃N₄. Where we compared them, HSE06's gaps of such cells lay from about 1.5 eV under measured ones (SiO₂ and AlN) to about 1 over (Nb₂O₅), so whether a level near an edge is in a real film's gap isn't settled.", "check_against_measurements": "In HSE06, eleven vertical levels in amorphous oxides were 0.9 eV from measured absorption, photoemission and detrapping energies (root mean square), which misses our bar of 0.6, though an absorption also has the attraction that these leave out. The error in a change was 1.2 eV, against 2.1 for predicting none. HSE06's thermodynamic levels in two silicate glasses failed against redox potentials in melts: under 80% of pairs were in order, and changes were worse than predicting none. A melt compensates each charge and these cells don't, and the errors follow the defect's charge, by about 1 eV for each unit.", "definitions": "A level is the Fermi level at which two relaxed charges are equal in energy, whatever barrier lies between them. A vertical level keeps the atoms of its first charge, and has no attraction between electron and hole. Each method's edges are its own highest filled and lowest empty levels of the same cell with nothing added. They can be tail states, and they and the film's own traps can lie on the miscoordinated atoms that a fast quench leaves. U is the level at which a charge gains an electron less that at which it loses one. It is given only at sites where every carrier is on or beside the defect, and the spin on the Re changes in both steps with no bond between anions made or broken, so its mean needn't be the difference of the mean levels. A carrier counts as spread if under about half of it lies in a sphere of 15 atoms' volume. So small a cell can't hold a shallow, hydrogen-like state. A state with no unpaired electron is spin-restricted. Each method has its own state of each charge, which is the lowest that it found, except that one with a spread carrier has to be 0.7 eV lower to count, and one with a carrier trapped elsewhere 0.5 eV. Charges that weren't tried can be lower, as the film itself can trap further carriers. A bond is any contact within 0.45 Å of the covalent radii's sum that no third atom bridges at over 80°. Formation energies have the Fermi level at the method's own valence edge, and exchange atoms with hcp Re and hcp Hf. They leave out what the glass itself gained, where undoing the defect shows a gain. If the Re held all the change, its formal valence would be the charge plus 4. An atom's spin or share is that in its Voronoi cell.", "charges_tried": ["+3", "+2", "+1", "0", "−1"], "site": "4 of 6", "place_angstrom": [3.83, 8.27, 1.97], "bonds_of_the_Hf_that_was_there_in_r2scan": "O at 1.96, O at 1.97, O at 1.98, O at 2.09, O at 2.18 Å", "the_host_cells_atoms_by_number_of_bonds_in_r2scan": {"Hf": {"5": 4, "6": 9, "7": 5}, "O": {"2": 37, "3": 33, "4": 2}, "Si": {"4": 18}}, "structure_before_relaxing_made_from_the_r2scan_host": {"lattice_angstrom": [[11.671, 0.136, -0.065], [0.136, 11.793, 0.113], [-0.066, 0.114, 11.023]], "positions_angstrom": {"Hf1": [11.41, 11.2, 8.56], "Hf2": [4.65, 9.94, 5.41], "Hf3": [6.62, 8.73, 2.95], "Hf4": [5.67, 0.86, 3.98], "Hf5": [9.27, 8.8, 1.05], "Hf6": [10.23, 3.2, 1.16], "Hf7": [5.29, 6.45, 5.55], "Hf8": [5.61, 5.52, 9.22], "Hf9": [6.31, 8.98, 8.08], "Hf10": [10.28, 2.3, 8.36], "Hf11": [6.39, 11.01, 0.47], "Hf12": [8.24, 10.66, 5.15], "Hf13": [5.71, 2.35, 0.66], "Hf14": [7.97, 11.83, 8.65], "Hf15": [9.15, 7.39, 5.7], "Hf16": [7.79, 4.68, 6.71], "Hf17": [9.25, 2.15, 4.93], "O18": [7.54, 10.64, 6.95], "O19": [0.67, 1.09, 8.43], "O20": [11.48, 3.58, 7.49], "O21": [1.17, 6.86, 9.68], "O22": [1.81, 2.32, 6.34], "O23": [0.93, 4.69, 5.54], "O24": [10.71, 7.82, 8.32], "O25": [3.38, 10.98, 4.02], "O26": [9.76, 3.53, 10.1], "O27": [8.96, 8.13, 10.3], "O28": [9.8, 1.26, 1.34], "O29": [9.29, 5.88, 3.7], "O30": [0.27, 10.84, 6.74], "O31": [4.72, 10.29, 7.57], "O32": [9.98, 5.2, 1.3], "O33": [6.14, 0.87, 2.03], "O34": [3.28, 0.73, 7.89], "O35": [2.2, 9.01, 2.75], "O36": [5.1, 0.8, 10.74], "O37": [0.75, 9.47, 9.25], "O38": [7.55, 3.04, 0.27], "O39": [1.28, 7.79, 7.23], "O40": [2.63, 3.85, 2.88], "O41": [7.49, 4.55, 8.91], "O42": [5.82, 8.44, 6.19], "O43": [0.48, 3.04, 1.47], "O44": [7.77, 3.82, 4.8], "O45": [8.24, 8.19, 7.69], "O46": [6.71, 10.28, 9.63], "O47": [8.19, 11.91, 10.83], "O48": [2.85, 3.02, 0.34], "O49": [10.01, 11.86, 4.85], "O50": [3.21, 7.4, 0.32], "O51": [4.95, 3.49, 9.88], "O52": [6.02, 0.78, 8.04], "O53": [11.15, 2.63, 5.03], "O54": [9.58, 10.19, 8.83], "O55": [1.72, 5.28, 0.78], "O56": [2.62, 9.2, 5.48], "O57": [9.0, 2.96, 6.75], "O58": [11.02, 7.04, 5.2], "O59": [4.76, 8.36, 3.94], "O60": [8.16, 2.05, 8.95], "O61": [5.77, 5.23, 7.15], "O62": [3.35, 5.34, 9.81], "O63": [4.64, 2.51, 4.15], "O64": [10.49, 0.72, 9.95], "O65": [5.55, 7.44, 8.97], "O66": [5.17, 9.63, 1.46], "O67": [9.67, 0.57, 7.51], "O68": [6.45, 5.68, 0.0], "O69": [5.45, 6.95, 2.13], "O70": [7.2, 4.95, 2.42], "O71": [1.85, 6.92, 4.72], "O72": [10.32, 10.45, 0.78], "O73": [4.59, 5.15, 4.21], "O74": [0.56, 10.4, 4.23], "O75": [7.75, 9.99, 1.79], "O76": [9.26, 3.27, 3.03], "O77": [0.17, 5.55, 3.18], "O78": [9.28, 5.81, 6.89], "O79": [6.27, 10.54, 4.17], "O80": [7.31, 6.32, 5.37], "O81": [7.77, 7.42, 1.72], "O82": [2.49, 3.04, 8.75], "O83": [10.49, 7.73, 2.14], "O84": [10.0, 9.55, 5.61], "O85": [8.04, 8.71, 4.37], "O86": [7.51, 0.94, 4.7], "O87": [4.97, 3.69, 1.9], "O88": [4.8, 0.22, 5.76], "O89": [3.67, 6.99, 6.59], "Si90": [9.37, 8.56, 8.81], "Si91": [6.72, 6.18, 1.47], "Si92": [3.33, 3.66, 9.94], "Si93": [0.61, 7.98, 8.66], "Si94": [10.43, 6.18, 2.49], "Si95": [9.82, 11.92, 0.34], "Si96": [11.12, 10.73, 5.34], "Si97": [4.7, 0.16, 7.4], "Si98": [4.22, 3.85, 3.33], "Si99": [2.11, 9.98, 4.02], "Si100": [0.49, 3.26, 6.1], "Si101": [2.05, 1.76, 7.84], "Si102": [0.53, 5.99, 4.7], "Si103": [2.3, 6.34, 10.68], "Si104": [8.12, 3.38, 9.85], "Si105": [1.89, 3.8, 1.45], "Si106": [8.33, 4.56, 3.47], "Si107": [2.34, 7.66, 6.06], "Re108": [3.83, 8.27, 1.97]}}, "gap_in_hse06_ev": 5.93, "gap_in_r2scan_ev": 4.77, "levels": [{"charges": "+3/+2", "above_valence_edge_in_hse06_ev": 1.2, "below_conduction_edge_in_hse06_ev": 4.74, "above_valence_edge_in_r2scan_ev": 0.69}, {"charges": "+2/+1", "above_valence_edge_in_hse06_ev": 2.59, "below_conduction_edge_in_hse06_ev": 3.35, "above_valence_edge_in_r2scan_ev": 1.94}, {"charges": "+1/0", "above_valence_edge_in_hse06_ev": 2.72, "below_conduction_edge_in_hse06_ev": 3.22, "above_valence_edge_in_r2scan_ev": 2.08}, {"charges": "0/−1", "above_valence_edge_in_hse06_ev": 3.73, "below_conduction_edge_in_hse06_ev": 2.2, "above_valence_edge_in_r2scan_ev": 3.0}], "vertical_levels": [{"from_charge": "+3", "to_charge": "+2", "above_valence_edge_in_hse06_ev": 2.36, "below_conduction_edge_in_hse06_ev": 3.57}, {"from_charge": "+2", "to_charge": "+3", "above_valence_edge_in_hse06_ev": -0.14, "below_conduction_edge_in_hse06_ev": 6.07, "notes_on_hse06": ["Here it lies within the valence band."]}, {"from_charge": "+2", "to_charge": "+1", "above_valence_edge_in_hse06_ev": 3.86, "below_conduction_edge_in_hse06_ev": 2.08}, {"from_charge": "+1", "to_charge": "+2", "above_valence_edge_in_hse06_ev": 1.14, "below_conduction_edge_in_hse06_ev": 4.8}, {"from_charge": "+1", "to_charge": "0", "above_valence_edge_in_hse06_ev": 5.16, "below_conduction_edge_in_hse06_ev": 0.77}, {"from_charge": "0", "to_charge": "+1", "above_valence_edge_in_hse06_ev": 1.26, "below_conduction_edge_in_hse06_ev": 4.68}, {"from_charge": "0", "to_charge": "−1", "above_valence_edge_in_hse06_ev": 5.46, "below_conduction_edge_in_hse06_ev": 0.47}, {"from_charge": "−1", "to_charge": "0", "above_valence_edge_in_hse06_ev": 1.97, "below_conduction_edge_in_hse06_ev": 3.96}], "u_by_charge_in_hse06_ev": {"+2": 1.39, "+1": 0.13, "0": 1.02}, "states_in_hse06": [{"charge": "+3", "unpaired_electrons": 0, "lowest_of_the_charges_tried_at_fermi_levels": "below 1.20 eV", "formation_energy_in_r2scan_ev": 3.15, "correction_included_in_hse06_ev": 0.79, "bonds_of_the_added_Re": "O at 1.70, O at 1.77, O at 1.82, O at 1.85, O at 1.85 Å", "unpaired_electrons_tried_in_either_method": [0, 2], "starts": {"HSE06": 1, "r²SCAN": 12}, "largest_force_ev_per_angstrom": 0.016, "relaxed_positions_of_atoms_that_moved_over_0.15_angstrom": {"Hf1": [11.6, 11.23, 8.69], "Hf2": [4.68, 10.1, 5.63], "Hf3": [6.74, 8.47, 3.5], "Hf4": [5.76, 0.67, 3.83], "Hf5": [9.05, 8.8, 1.15], "Hf6": [9.8, 3.35, 1.2], "Hf7": [5.09, 5.58, 5.32], "Hf10": [10.6, 2.31, 8.69], "Hf11": [6.51, 11.07, 0.39], "Hf12": [8.43, 10.65, 5.24], "Hf13": [5.7, 2.32, 0.5], "Hf14": [8.15, 11.93, 8.65], "Hf15": [9.4, 7.52, 6.13], "Hf16": [7.68, 4.16, 6.83], "Hf17": [9.43, 1.92, 4.4], "O18": [7.74, 10.77, 7.02], "O19": [0.86, 1.17, 8.64], "O20": [11.27, 3.39, 7.23], "O21": [0.98, 6.77, 9.66], "O22": [1.71, 2.12, 6.3], "O23": [1.02, 4.52, 5.46], "O24": [10.69, 7.87, 8.13], "O26": [9.79, 3.68, 10.14], "O27": [9.19, 8.12, 10.4], "O28": [9.65, 1.33, 1.63], "O29": [8.87, 5.92, 3.81], "O30": [0.47, 10.93, 6.86], "O31": [4.83, 10.48, 7.71], "O32": [9.65, 5.32, 1.41], "O33": [6.2, 0.81, 1.88], "O34": [3.46, 0.95, 7.93], "O35": [2.36, 9.07, 2.55], "O39": [1.5, 7.71, 7.23], "O40": [2.25, 3.31, 2.68], "O41": [7.47, 4.71, 8.95], "O42": [5.85, 8.65, 6.18], "O43": [0.05, 3.12, 1.28], "O44": [6.92, 4.37, 4.89], "O45": [8.29, 8.29, 7.87], "O46": [6.92, 10.31, 9.62], "O47": [8.24, 12.11, 10.83], "O48": [2.39, 3.01, 0.03], "O49": [10.22, 11.74, 4.88], "O50": [2.74, 7.56, 0.43], "O51": [4.79, 3.54, 9.87], "O52": [6.22, 0.95, 8.09], "O53": [11.26, 2.56, 4.66], "O54": [9.75, 10.26, 8.95], "O55": [1.57, 5.27, 0.89], "O56": [2.85, 8.99, 5.34], "O57": [8.75, 2.76, 5.96], "O58": [11.01, 6.72, 5.53], "O59": [4.67, 8.78, 3.18], "O60": [8.37, 2.4, 8.63], "O61": [5.71, 4.83, 7.15], "O62": [3.23, 5.45, 9.92], "O63": [4.46, 2.11, 3.87], "O64": [10.65, 0.74, 10.27], "O66": [4.61, 9.54, 0.69], "O67": [9.92, 0.68, 7.78], "O68": [6.29, 5.68, -0.07], "O69": [4.82, 6.85, 1.64], "O70": [6.78, 4.93, 2.35], "O71": [1.69, 6.88, 4.64], "O72": [10.06, 10.49, 1.06], "O73": [4.02, 4.66, 4.02], "O74": [0.74, 10.22, 4.32], "O75": [7.39, 9.85, 1.83], "O76": [8.72, 3.39, 3.11], "O77": [-0.18, 5.51, 3.29], "O78": [8.58, 5.81, 6.63], "O79": [6.32, 10.42, 4.32], "O80": [6.06, 6.81, 4.17], "O81": [7.35, 7.42, 1.76], "O82": [2.49, 3.29, 8.49], "O83": [10.11, 7.78, 2.41], "O84": [10.23, 9.55, 5.82], "O85": [8.28, 8.64, 4.73], "O86": [7.67, 0.73, 4.4], "O87": [4.62, 3.41, 1.67], "O88": [5.0, 0.32, 5.82], "O89": [3.74, 6.68, 6.29], "Si90": [9.47, 8.66, 8.93], "Si91": [6.38, 6.17, 1.41], "Si92": [3.17, 3.75, 9.86], "Si94": [10.07, 6.2, 2.68], "Si95": [9.82, 12.0, 0.57], "Si96": [11.35, 10.68, 5.46], "Si97": [4.88, 0.35, 7.46], "Si98": [3.83, 3.37, 3.09], "Si99": [2.28, 9.91, 4.02], "Si100": [0.46, 3.07, 5.91], "Si102": [0.46, 5.83, 4.74], "Si103": [2.06, 6.31, 10.75], "Si104": [8.19, 3.54, 9.77], "Si105": [1.55, 3.66, 1.28], "Si106": [7.8, 4.7, 3.57], "Si107": [2.43, 7.47, 5.94], "Re108": [3.83, 8.38, 1.67]}}, {"charge": "+2", "unpaired_electrons": 1, "carriers": "on or beside the defect", "lowest_of_the_charges_tried_at_fermi_levels": "above 1.20 eV and below 2.59 eV", "formation_energy_in_r2scan_ev": 3.84, "correction_included_in_hse06_ev": 0.2, "bonds_of_the_added_Re": "O at 1.70, O at 1.86, O at 1.87, O at 1.87, O at 1.91 Å", "atoms_with_most_spin": [{"atom": "Re108", "spin": 0.68}], "unpaired_electrons_tried_in_either_method": [1], "starts": {"HSE06": 1, "r²SCAN": 8}, "largest_force_ev_per_angstrom": 0.024, "relaxed_positions_of_atoms_that_moved_over_0.15_angstrom": {"Hf1": [11.57, 11.18, 8.72], "Hf2": [4.64, 10.05, 5.51], "Hf3": [6.59, 8.41, 3.36], "Hf4": [5.77, 0.7, 3.8], "Hf5": [9.04, 8.73, 1.13], "Hf6": [9.84, 3.32, 1.24], "Hf7": [5.15, 5.6, 5.34], "Hf10": [10.58, 2.28, 8.71], "Hf11": [6.46, 11.05, 0.34], "Hf13": [5.71, 2.32, 0.49], "Hf14": [8.11, 11.9, 8.61], "Hf16": [7.66, 4.08, 6.88], "Hf17": [9.43, 1.89, 4.43], "O18": [7.71, 10.74, 6.98], "O19": [0.84, 1.13, 8.64], "O20": [11.25, 3.36, 7.27], "O21": [1.07, 6.83, 9.85], "O22": [1.7, 2.11, 6.32], "O23": [0.97, 4.53, 5.54], "O25": [3.29, 11.02, 4.16], "O28": [9.62, 1.31, 1.62], "O29": [8.94, 5.93, 3.87], "O30": [0.34, 10.82, 6.88], "O31": [4.82, 10.43, 7.63], "O32": [9.69, 5.28, 1.45], "O33": [6.18, 0.79, 1.85], "O34": [3.45, 0.9, 7.89], "O39": [1.58, 7.62, 7.39], "O40": [2.3, 3.28, 2.72], "O41": [7.47, 4.74, 8.99], "O42": [5.93, 8.68, 6.09], "O43": [0.09, 3.09, 1.33], "O44": [6.93, 4.28, 4.91], "O46": [6.88, 10.33, 9.55], "O47": [8.21, 12.11, 10.79], "O48": [2.42, 2.97, 0.07], "O49": [10.14, 11.69, 4.91], "O50": [2.95, 7.46, 0.58], "O52": [6.19, 0.93, 8.0], "O53": [11.26, 2.54, 4.7], "O54": [9.73, 10.21, 8.91], "O55": [1.64, 5.23, 0.97], "O56": [2.73, 9.04, 5.48], "O57": [8.75, 2.68, 6.0], "O58": [10.94, 6.75, 5.56], "O59": [4.54, 8.77, 3.55], "O60": [8.33, 2.44, 8.63], "O61": [5.69, 4.79, 7.17], "O62": [3.26, 5.41, 9.95], "O63": [4.53, 2.19, 3.91], "O64": [10.64, 0.71, 10.29], "O65": [5.56, 7.43, 8.76], "O66": [4.51, 9.78, 0.92], "O67": [9.88, 0.68, 7.81], "O68": [6.2, 5.7, -0.03], "O69": [5.16, 7.13, 1.9], "O70": [6.83, 4.92, 2.37], "O71": [1.66, 6.89, 4.77], "O72": [9.99, 10.47, 1.06], "O73": [4.08, 4.76, 3.97], "O74": [0.61, 10.14, 4.35], "O75": [7.3, 9.75, 1.7], "O76": [8.77, 3.4, 3.16], "O77": [-0.15, 5.51, 3.35], "O78": [8.54, 5.72, 6.62], "O80": [6.36, 6.74, 4.35], "O81": [7.59, 7.3, 1.78], "O82": [2.49, 3.24, 8.53], "O83": [10.22, 7.75, 2.35], "O84": [10.09, 9.45, 5.81], "O85": [8.24, 8.69, 4.44], "O86": [7.66, 0.74, 4.37], "O87": [4.65, 3.42, 1.67], "O88": [4.98, 0.27, 5.75], "O89": [3.81, 6.74, 6.27], "Si91": [6.46, 6.19, 1.43], "Si92": [3.19, 3.72, 9.88], "Si94": [10.13, 6.19, 2.68], "Si95": [9.77, 11.98, 0.56], "Si96": [11.23, 10.57, 5.49], "Si97": [4.86, 0.29, 7.4], "Si98": [3.88, 3.42, 3.1], "Si100": [0.44, 3.06, 5.94], "Si102": [0.43, 5.85, 4.82], "Si103": [2.18, 6.31, 10.88], "Si104": [8.19, 3.56, 9.8], "Si105": [1.59, 3.63, 1.33], "Si106": [7.83, 4.71, 3.62], "Si107": [2.43, 7.49, 6.04], "Re108": [3.85, 8.51, 1.84]}}, {"charge": "+1", "unpaired_electrons": 2, "carriers": "on or beside the defect", "lowest_of_the_charges_tried_at_fermi_levels": "above 2.59 eV and below 2.72 eV", "formation_energy_in_r2scan_ev": 5.78, "correction_included_in_hse06_ev": -0.08, "bonds_of_the_added_Re": "O at 1.80, O at 1.87, O at 1.89, O at 1.95, O at 1.99 Å", "atoms_with_most_spin": [{"atom": "Re108", "spin": 1.38}, {"atom": "O50", "spin": 0.15, "from_the_added_atom_angstrom": 2.0, "bonds": "Si at 1.59, Re at 1.95 Å"}, {"atom": "O66", "spin": 0.14, "from_the_added_atom_angstrom": 1.8, "bonds": "Re at 1.80, Hf at 2.11 Å"}, {"atom": "O59", "spin": 0.11, "from_the_added_atom_angstrom": 2.0, "bonds": "Re at 1.99, Hf at 2.00, Hf at 2.19 Å"}], "unpaired_electrons_tried_in_either_method": [0, 2], "starts": {"HSE06": 1, "r²SCAN": 12}, "largest_force_ev_per_angstrom": 0.032, "relaxed_positions_of_atoms_that_moved_over_0.15_angstrom": {"Hf1": [11.54, 11.17, 8.71], "Hf3": [6.59, 8.46, 3.37], "Hf4": [5.78, 0.74, 3.83], "Hf5": [9.03, 8.77, 1.13], "Hf6": [9.87, 3.34, 1.24], "Hf7": [5.2, 5.66, 5.34], "Hf10": [10.56, 2.26, 8.69], "Hf13": [5.72, 2.28, 0.5], "Hf15": [9.19, 7.45, 5.86], "Hf16": [7.67, 4.1, 6.89], "Hf17": [9.44, 1.92, 4.45], "O18": [7.7, 10.73, 7.01], "O19": [0.82, 1.12, 8.63], "O20": [11.26, 3.36, 7.27], "O21": [1.04, 6.76, 9.78], "O22": [1.71, 2.13, 6.31], "O25": [3.25, 11.02, 4.15], "O28": [9.65, 1.32, 1.59], "O29": [8.95, 5.94, 3.86], "O30": [0.35, 10.86, 6.87], "O32": [9.68, 5.3, 1.44], "O33": [6.14, 0.77, 1.87], "O34": [3.42, 0.86, 7.88], "O39": [1.54, 7.61, 7.35], "O40": [2.33, 3.38, 2.72], "O41": [7.48, 4.75, 9.01], "O42": [5.93, 8.67, 6.09], "O43": [0.12, 3.21, 1.33], "O44": [6.96, 4.28, 4.92], "O47": [8.2, 12.09, 10.8], "O48": [2.43, 3.03, 0.07], "O49": [10.16, 11.71, 4.9], "O50": [3.05, 7.59, 0.26], "O52": [6.15, 0.91, 8.0], "O53": [11.28, 2.55, 4.69], "O54": [9.72, 10.2, 8.92], "O55": [1.76, 5.33, 0.95], "O56": [2.73, 9.03, 5.48], "O57": [8.81, 2.73, 6.03], "O58": [10.95, 6.79, 5.53], "O59": [4.64, 8.83, 3.61], "O60": [8.3, 2.43, 8.64], "O61": [5.72, 4.81, 7.17], "O63": [4.51, 2.21, 3.93], "O64": [10.64, 0.71, 10.26], "O65": [5.56, 7.42, 8.75], "O66": [4.69, 9.71, 0.92], "O67": [9.83, 0.66, 7.81], "O68": [6.17, 5.7, -0.02], "O69": [5.01, 6.94, 1.99], "O70": [6.86, 4.92, 2.36], "O71": [1.68, 6.87, 4.74], "O72": [10.04, 10.47, 1.03], "O73": [4.14, 4.77, 3.99], "O74": [0.6, 10.11, 4.35], "O75": [7.4, 9.82, 1.77], "O76": [8.8, 3.42, 3.16], "O77": [-0.14, 5.53, 3.33], "O78": [8.57, 5.74, 6.63], "O80": [6.45, 6.74, 4.35], "O81": [7.46, 7.36, 1.74], "O82": [2.49, 3.21, 8.53], "O83": [10.18, 7.77, 2.36], "O84": [10.1, 9.48, 5.84], "O85": [8.25, 8.72, 4.49], "O86": [7.67, 0.81, 4.42], "O87": [4.68, 3.41, 1.68], "O88": [4.95, 0.27, 5.74], "O89": [3.81, 6.74, 6.28], "Si91": [6.39, 6.18, 1.46], "Si92": [3.21, 3.73, 9.86], "Si94": [10.12, 6.21, 2.68], "Si95": [9.76, 11.98, 0.54], "Si96": [11.24, 10.59, 5.49], "Si97": [4.83, 0.26, 7.38], "Si98": [3.91, 3.45, 3.11], "Si99": [2.17, 9.85, 4.08], "Si100": [0.44, 3.08, 5.95], "Si102": [0.43, 5.87, 4.8], "Si104": [8.19, 3.56, 9.81], "Si105": [1.63, 3.75, 1.32], "Si106": [7.84, 4.73, 3.62], "Si107": [2.44, 7.49, 6.03], "Re108": [3.84, 8.42, 1.84]}}, {"charge": "0", "unpaired_electrons": 3, "carriers": "on or beside the defect", "lowest_of_the_charges_tried_at_fermi_levels": "above 2.72 eV and below 3.73 eV", "formation_energy_in_r2scan_ev": 7.86, "bonds_of_the_added_Re": "O at 1.91, O at 1.95, O at 1.95, O at 2.03, O at 2.04 Å", "atoms_with_most_spin": [{"atom": "Re108", "spin": 2.22}, {"atom": "O50", "spin": 0.18, "from_the_added_atom_angstrom": 2.0, "bonds": "Si at 1.58, Re at 1.95 Å"}, {"atom": "O35", "spin": 0.14, "from_the_added_atom_angstrom": 1.9, "bonds": "Si at 1.63, Re at 1.91 Å"}, {"atom": "O66", "spin": 0.14, "from_the_added_atom_angstrom": 2.0, "bonds": "Re at 1.95, Hf at 2.11, Hf at 2.19 Å"}], "other_minima": [{"uncorrected_energy_over_this_in_hse06_ev": 0.48, "unpaired_electrons": 1}], "unpaired_electrons_tried_in_either_method": [1, 3], "starts": {"HSE06": 2, "r²SCAN": 14}, "largest_force_ev_per_angstrom": 0.004}, {"charge": "−1", "unpaired_electrons": 4, "carriers": "on or beside the defect", "lowest_of_the_charges_tried_at_fermi_levels": "above 3.73 eV", "formation_energy_in_r2scan_ev": 10.86, "correction_included_in_hse06_ev": 0.25, "bonds_of_the_added_Re": "O at 1.96, O at 1.97, O at 2.02, O at 2.07, O at 2.59 Å", "atoms_with_most_spin": [{"atom": "Re108", "spin": 3.16}, {"atom": "O35", "spin": 0.19, "from_the_added_atom_angstrom": 2.0, "bonds": "Si at 1.59, Re at 1.96 Å"}, {"atom": "O50", "spin": 0.17, "from_the_added_atom_angstrom": 2.0, "bonds": "Si at 1.57, Re at 1.97 Å"}, {"atom": "O69", "spin": 0.12, "from_the_added_atom_angstrom": 2.0, "bonds": "Si at 1.61, Re at 2.02, Hf at 2.22 Å"}], "other_minima": [{"uncorrected_energy_over_this_in_hse06_ev": 0.46, "unpaired_electrons": 2}], "unpaired_electrons_tried_in_either_method": [0, 2, 4], "starts": {"HSE06": 2, "r²SCAN": 15}, "largest_force_ev_per_angstrom": 0.023, "relaxed_positions_of_atoms_that_moved_over_0.15_angstrom": {"Hf3": [6.52, 8.77, 2.82], "O50": [3.14, 7.41, 0.46], "O66": [5.35, 9.69, 1.47], "Re108": [3.71, 7.86, 2.29]}}]}